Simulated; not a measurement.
{"material": "amorphous SiO₂/largely crystalline HfO₂ with an oxide layer of 50% Ba and 50% Li", "family": "dipole layers between amorphous silica and largely crystalline hafnia", "design": {"dopant": "Li", "codopant": "Ba", "share": 50}, "added_cations_1e14_per_cm2": {"Ba": 3.63, "Li": 3.63}, "method": "Learned potentials made this structure. NEP89 quenched the two films, and PET-MAD relaxed them, and then, with every mass set to 25 u, melted the middle of the stack at 5000 K, held it at 3200 K for 4.5 ps, cooled it to 1400 K in 9 ps and then to 100 K, and relaxed it. r²SCAN at 500 eV (PAW, Γ point, dipole correction) then relaxed it for up to 12 steps, towards 0.12 eV/Å. Atoms tagged 0 stayed where the potentials put them, and those tagged 2 moved as one body. The undoped stacks' and crystalline oxides' values were calculated beforehand in the DFT code, with the same PAW files. A threshold shift is the vacuum step of a blank, which is the same stack with a layer of HfO₂, less this stack's.", "check_against_measurements": "This method missed its check: for six elements, differences between mean shifts were 0.32 V off, where 0.25 was allowed and predicting no change gives 0.44. That supports a large change's direction, and not its size. The other quantities are unchecked. No measured shift was compared for Ba. No measured shift was compared for Li.", "limits": "There is no silicon channel, gate metal or fixed charge, and the layer was put at the interface by hand. The potentials have no explicit long-range electrostatics. PET-MAD's energies favour large dipoles more than r²SCAN's do, so it probably exaggerates differences between layers. The slab's free faces can set its gap. The melt's height is fixed by an assumed volume for each oxide, which the added thickness mostly repeats.", "note": "This is one small glass. Its step scatters from glass to glass by 0.6 to 1.2 V, depending on the layer, so only the mean of many is a prediction. A state's shares are as the DFT code divides it among the atoms, and another division would give other shares.", "zero_of_the_shifts": "The blank only adds HfO₂ to HfO₂, which should shift nothing, yet its vacuum step lies 0.26 ± 0.05 V from that of the stack with no layer, for an unknown cause. So the zero of these shifts is unsure by about that much, and those from the blank were mostly more negative than the measured ones.", "threshold_shift_of_all_cells_V": {"mean": -1.158, "standard_error": 0.077, "cells": 126, "mean_from_the_stack_with_no_layer": -0.893}, "r2SCAN": {"vacuum_step_hafnia_less_silica_eV": -0.971, "slab_gap_eV": 3.405, "highest_filled_state_shares": {"O": 0.92, "Si": 0.0, "Hf": 0.07, "Ba": 0.01, "Li": 0.0}, "lowest_empty_state_shares": {"O": 0.41, "Si": 0.0, "Hf": 0.59, "Ba": 0.0, "Li": 0.0}, "threshold_shift_V": -0.578, "largest_force_left_eV_per_angstrom": 0.083, "dopants": {"Ba": {"effective_coordination_number": 4.82, "oxygen_bond_angstrom": 2.641, "share_of_its_oxygens_on_Si": 0.78, "share_of_its_oxygens_on_Hf": 0.44}, "Li": {"effective_coordination_number": 3.74, "oxygen_bond_angstrom": 2.001, "share_of_its_oxygens_on_Si": 0.69, "share_of_its_oxygens_on_Hf": 0.44}}, "Si_O_Si_bridges": 43, "oxygens_on_one_Si": 11, "O_O_bonds": 0}, "structure_from_the_learned_potentials": {"cell_angstrom": [10.5, 10.5, 29.0], "elements": "O O Si O O O O O O O Si O O O Si Si O O Si Si O O Si Si O O Si O Si Si O Si Si Si Si Si O Si Si O Si O Si O O O O O Si O O O O O O Si O O O O O O O Si O O Si O O O O O Hf O O Hf O O O O O Hf Hf Hf O Hf O O O O Hf O O O Hf O O Hf Hf O O O O O O O Hf O O O Hf Hf Hf O O O O O O O O Hf O O O Hf Hf Hf O Hf O Hf O O Hf O O O O Hf Hf Hf O O Ba O Li O O Li Ba Ba Ba O Li O Li O", "tags": "01011101001011010000100101111100011100000000010100001111011111011111100021121221221111222221221111221121121221112112212122112112122221121122122111111111111111", "positions_angstrom": [[8.918, 8.432, 8.626], [3.539, 10.113, 14.985], [9.775, 1.052, 7.393], [7.789, 10.21, 10.44], [10.13, 9.121, 10.874], [6.282, 3.668, 13.36], [4.837, 8.443, 8.224], [0.038, 7.408, 12.747], [6.283, 1.078, 8.84], [0.777, 1.049, 6.805], [3.634, 9.834, 11.695], [5.702, 6.305, 5.796], [0.733, 0.841, 11.592], [10.045, 5.588, 10.854], [7.134, 6.383, 6.668], [7.393, 2.879, 12.492], [3.78, 4.45, 5.541], [2.109, 9.531, 5.68], [1.842, 8.138, 6.522], [5.511, 2.351, 8.194], [4.312, 8.667, 12.768], [2.535, 3.349, 7.495], [4.111, 5.93, 6.192], [9.28, 4.182, 10.684], [6.579, 3.515, 7.972], [2.009, 9.032, 12.181], [0.386, 1.58, 10.196], [4.083, 4.471, 12.454], [0.38, 8.962, 12.342], [8.679, 8.864, 10.227], [4.159, 5.885, 7.816], [8.142, 3.76, 7.694], [2.794, 3.078, 9.064], [4.107, 8.706, 14.399], [2.639, 4.368, 11.712], [0.256, 5.884, 12.368], [8.94, 2.442, 7.093], [2.239, 0.499, 6.378], [9.228, 8.556, 7.036], [8.087, 7.658, 6.266], [5.133, 6.892, 8.659], [8.111, 5.044, 6.669], [3.501, 2.99, 6.23], [4.367, 2.756, 9.263], [4.866, 2.257, 6.72], [10.202, 2.907, 10.779], [2.849, 6.98, 5.873], [7.999, 4.164, 11.662], [3.508, 9.333, 8.554], [3.264, 0.193, 7.66], [6.653, 6.576, 8.21], [2.259, 8.384, 8.091], [7.908, 7.611, 10.834], [1.894, 5.779, 12.021], [3.252, 0.8, 12.308], [1.807, 1.48, 12.681], [0.204, 7.961, 6.578], [2.595, 4.318, 10.087], [6.731, 1.915, 11.355], [4.244, 3.001, 14.887], [4.799, 6.717, 10.205], [10.153, 9.716, 13.57], [8.663, 4.085, 9.205], [6.435, 0.607, 10.432], [3.241, 9.456, 10.128], [1.95, 3.065, 12.312], [4.816, 4.086, 13.881], [1.81, 1.89, 9.497], [3.302, 7.537, 15.197], [9.102, 10.183, 6.784], [2.8, 1.732, 5.448], [9.939, 0.973, 9.012], [10.36, 8.004, 23.126], [5.472, 7.91, 19.703], [9.089, 2.649, 19.294], [6.859, 2.756, 23.128], [1.662, 5.167, 19.909], [1.612, 4.049, 23.5], [3.359, 1.281, 21.738], [5.096, 2.625, 19.031], [10.358, 9.255, 21.542], [3.359, 2.754, 23.126], [3.466, 1.129, 19.063], [10.146, 8.164, 19.594], [10.184, 6.48, 18.628], [5.063, 10.215, 16.502], [8.61, 1.61, 23.552], [3.359, 6.532, 21.74], [6.86, 6.531, 21.74], [8.608, 9.299, 23.5], [8.61, 5.418, 22.027], [8.549, 0.102, 19.906], [10.36, 6.533, 21.736], [1.608, 1.608, 23.55], [10.345, 0.904, 18.909], [6.618, 9.637, 17.55], [3.86, 1.392, 17.089], [10.314, 4.526, 19.129], [3.36, 8.005, 23.127], [5.109, 1.608, 23.552], [1.65, 0.374, 19.853], [2.4, 2.776, 19.093], [10.359, 1.282, 21.74], [4.009, 4.45, 17.202], [6.944, 3.708, 17.596], [5.11, 6.858, 23.552], [5.28, 2.844, 16.783], [6.858, 9.254, 21.544], [10.358, 4.006, 21.546], [3.564, 9.616, 18.009], [6.702, 6.446, 19.079], [6.865, 9.543, 19.448], [6.861, 8.004, 23.127], [1.612, 7.919, 19.835], [8.066, 7.877, 19.516], [5.105, 4.049, 23.501], [8.606, 4.051, 23.502], [5.054, 5.459, 14.699], [6.86, 1.282, 21.74], [5.086, 0.084, 19.952], [8.612, 6.858, 23.552], [5.109, 0.168, 22.027], [6.16, 1.245, 15.89], [0.185, 1.284, 17.108], [3.359, 4.005, 21.542], [3.448, 4.42, 19.208], [7.182, 3.28, 19.478], [1.608, 0.169, 22.025], [5.301, 5.168, 19.901], [5.109, 5.419, 22.028], [5.109, 9.299, 23.5], [8.608, 0.17, 22.027], [6.859, 4.004, 21.544], [5.613, 8.749, 15.061], [3.483, 8.333, 19.498], [1.607, 9.299, 23.498], [0.42, 4.207, 17.428], [8.211, 5.085, 19.763], [3.36, 9.253, 21.543], [10.36, 2.755, 23.128], [4.403, 6.3, 16.443], [1.608, 5.419, 22.028], [1.608, 6.858, 23.552], [10.277, 9.479, 18.21], [6.24, 6.473, 12.23], [5.263, 10.294, 11.158], [8.35, 6.52, 9.405], [3.404, 6.653, 18.274], [8.366, 2.092, 13.447], [2.877, 7.303, 11.009], [10.142, 3.162, 15.263], [1.014, 9.739, 15.814], [7.731, 10.274, 13.9], [1.451, 1.399, 14.221], [3.151, 1.504, 15.021], [6.151, 6.6, 17.23], [1.553, 6.505, 18.53], [10.236, 4.848, 13.407]]}, "structure_after_r2SCAN": {"cell_angstrom": [10.5, 10.5, 29.0], "elements": "O O Si O O O O O O O Si O O O Si Si O O Si Si O O Si Si O O Si O Si Si O Si Si Si Si Si O Si Si O Si O Si O O O O O Si O O O O O O Si O O O O O O O Si O O Si O O O O O Hf O O Hf O O O O O Hf Hf Hf O Hf O O O O Hf O O O Hf O O Hf Hf O O O O O O O Hf O O O Hf Hf Hf O O O O O O O O Hf O O O Hf Hf Hf O Hf O Hf O O Hf O O O O Hf Hf Hf O O Ba O Li O O Li Ba Ba Ba O Li O Li O", "tags": "01011101001011010000100101111100011100000000010100001111011111011111100021121221221111222221221111221121121221112112212122112112122221121122122111111111111111", "positions_angstrom": [[8.918, 8.432, 8.626], [3.673, 10.065, 14.849], [9.775, 1.052, 7.393], [7.842, 10.22, 10.436], [10.206, 9.129, 10.804], [6.385, 3.63, 13.327], [4.837, 8.443, 8.224], [0.131, 7.42, 12.686], [6.283, 1.078, 8.84], [0.777, 1.049, 6.805], [3.685, 9.845, 11.667], [5.702, 6.305, 5.796], [0.774, 0.844, 11.571], [10.142, 5.592, 10.807], [7.134, 6.383, 6.668], [7.492, 2.872, 12.436], [3.78, 4.45, 5.541], [2.109, 9.531, 5.68], [1.842, 8.138, 6.522], [5.511, 2.351, 8.194], [4.343, 8.592, 12.656], [2.535, 3.349, 7.495], [4.111, 5.93, 6.192], [9.349, 4.2, 10.656], [6.579, 3.515, 7.972], [2.059, 9.086, 12.192], [0.414, 1.574, 10.177], [4.176, 4.369, 12.32], [0.432, 8.979, 12.282], [8.729, 8.872, 10.22], [4.159, 5.885, 7.816], [8.142, 3.76, 7.694], [2.794, 3.078, 9.064], [4.163, 8.625, 14.292], [2.682, 4.34, 11.685], [0.336, 5.891, 12.331], [8.94, 2.442, 7.093], [2.239, 0.499, 6.378], [9.228, 8.556, 7.036], [8.087, 7.658, 6.266], [5.133, 6.892, 8.659], [8.111, 5.044, 6.669], [3.501, 2.99, 6.23], [4.367, 2.756, 9.263], [4.866, 2.257, 6.72], [10.264, 2.924, 10.737], [2.849, 6.98, 5.873], [8.075, 4.187, 11.642], [3.508, 9.333, 8.554], [3.264, 0.193, 7.66], [6.653, 6.576, 8.21], [2.259, 8.384, 8.091], [7.975, 7.63, 10.863], [1.986, 5.763, 12.045], [3.327, 0.834, 12.228], [1.876, 1.466, 12.642], [0.204, 7.961, 6.578], [2.561, 4.318, 10.065], [6.788, 1.931, 11.305], [4.333, 2.92, 14.769], [4.825, 6.71, 10.208], [10.156, 9.711, 13.487], [8.663, 4.085, 9.205], [6.477, 0.608, 10.417], [3.271, 9.489, 10.115], [1.971, 3.065, 12.32], [4.882, 4.008, 13.763], [1.836, 1.865, 9.474], [3.343, 7.479, 15.097], [9.102, 10.183, 6.784], [2.8, 1.732, 5.448], [9.939, 0.973, 9.012], [10.578, 7.907, 22.928], [5.68, 7.796, 19.502], [9.297, 2.561, 19.094], [7.078, 2.66, 22.93], [1.868, 5.096, 19.724], [1.831, 3.953, 23.302], [3.578, 1.184, 21.541], [5.365, 2.498, 18.837], [10.576, 9.159, 21.344], [3.578, 2.658, 22.928], [3.686, 1.052, 18.894], [10.343, 8.066, 19.419], [10.387, 6.392, 18.443], [5.233, 10.141, 16.327], [8.828, 1.514, 23.355], [3.578, 6.435, 21.543], [7.079, 6.434, 21.542], [8.826, 9.203, 23.302], [8.828, 5.322, 21.83], [8.743, 0.008, 19.712], [10.579, 6.437, 21.539], [1.827, 1.512, 23.353], [10.54, 0.804, 18.729], [6.811, 9.58, 17.348], [4.062, 1.319, 16.931], [10.525, 4.444, 18.939], [3.578, 7.908, 22.93], [5.327, 1.512, 23.354], [1.87, 0.291, 19.666], [2.651, 2.706, 18.918], [10.577, 1.186, 21.542], [4.247, 4.386, 17.037], [7.158, 3.657, 17.401], [5.328, 6.762, 23.354], [5.484, 2.766, 16.616], [7.077, 9.158, 21.346], [10.577, 3.909, 21.348], [3.768, 9.526, 17.827], [6.915, 6.345, 18.857], [7.066, 9.443, 19.239], [7.079, 7.907, 22.929], [1.818, 7.838, 19.65], [8.262, 7.785, 19.279], [5.324, 3.953, 23.303], [8.824, 3.954, 23.304], [5.086, 5.417, 14.528], [7.078, 1.185, 21.543], [5.288, -0.035, 19.765], [8.83, 6.762, 23.355], [5.328, 0.072, 21.83], [6.326, 1.166, 15.685], [0.36, 1.196, 16.944], [3.578, 3.908, 21.344], [3.648, 4.371, 19.022], [7.388, 3.191, 19.279], [1.826, 0.072, 21.827], [5.531, 5.056, 19.7], [5.328, 5.322, 21.83], [5.327, 9.202, 23.303], [8.826, 0.073, 21.829], [7.077, 3.907, 21.346], [5.686, 8.593, 14.922], [3.693, 8.26, 19.326], [1.826, 9.203, 23.3], [0.667, 4.123, 17.26], [8.42, 4.999, 19.574], [3.578, 9.157, 21.345], [10.578, 2.658, 22.93], [4.563, 6.26, 16.292], [1.827, 5.323, 21.83], [1.826, 6.762, 23.355], [10.484, 9.378, 18.038], [6.304, 6.444, 12.232], [5.331, 10.281, 11.165], [8.345, 6.53, 9.412], [3.597, 6.562, 18.124], [8.489, 2.061, 13.337], [3.054, 7.285, 11.143], [10.26, 3.082, 15.152], [1.107, 9.592, 15.642], [7.739, 10.237, 13.663], [1.538, 1.323, 14.177], [3.207, 1.458, 15.033], [6.34, 6.527, 17.016], [1.746, 6.45, 18.342], [10.289, 4.871, 13.368]]}, "run_times": ["melt and quench of 2 cells with the learned potential PET-MAD, 64 runs (158 atoms): 1,966 to 4,964 s each on 4 vCPUs (AMD EPYC, Intel Xeon).", "r²SCAN relaxation, 126 runs (158 atoms): 101 to 1,729 s each on 16 vCPUs (AMD EPYC, Intel Xeon).", "HSE06 single point, 4 runs (158 atoms): 410 to 620 s each on 16 vCPUs (AMD EPYC)."]}